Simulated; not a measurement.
{"formula": "Ta2Te2Se", "space_group": "C2/m", "property": "relaxed structure and formation energy", "method": {"name": "r²SCAN+rVV10", "program": "dft", "known_error": "On layered crystals in our tests, it missed measured formation enthalpies by 0.08 eV per atom and volumes by 1.9% on average. Its competing phases and elements may have used any of our builds. Put on one zero, their energies agreed within 0.13 meV per atom in nine of ten, but about one magnetic run in fifty ended in another state."}, "notes": ["A learned potential took the relaxation's first steps, and DFT finished it. No distortion of lower symmetry was looked for, except any that an order of spins or orbitals brings, so the crystal may be unstable against one.", "The values with spin–orbit coupling rest on a further run, with no atom moved. All the others leave it out.", "The hull is built from a list of measured and predicted phases of these elements, in the same method. Most of those were relaxed by a learned potential and then loosely by DFT, which in a few left the potential's cell as it was.", "In our tests the cohesive energies of 22 transition metals missed by 0.4 eV per atom on average, and a compound carries its elements' errors in proportion.", "The states at the Fermi level are averaged over about 0.1 eV.", "A label such as Ta1 counts that element's sites, in the structure's order.", "The formation energy is relative to bcc Ta, trigonal Te and trigonal Se."], "values": {"formation_energy_eV_per_atom": -0.568, "energy_above_hull_meV_per_atom": 12, "cohesive_energy_eV_per_atom": 5.45, "band_gap_eV": 0.0, "states_at_fermi_level_per_eV_per_atom": 0.33, "unenhanced_sommerfeld_coefficient_mJ_per_K2_per_mol_of_atoms": 0.79, "density_g_per_cm3": 9.29, "volume_Å3_per_atom": 24.88, "magnetic_order": "none", "formation_energy_with_spin_orbit_eV_per_atom": -0.568, "band_gap_with_spin_orbit_eV": 0.0, "states_at_fermi_level_with_spin_orbit_per_eV_per_atom": 0.37, "dimensions_of_bonding": 2, "is_polar": false, "nearest_neighbours_Å": {"Ta–Se": 2.58, "Ta–Te": 2.77}, "neighbours": {"Ta1": "1 Se at 2.59 Å, 5 Te (1 at 2.77, 2 at 2.87 and 2 at 2.88 Å) and 5 Ta (1 at 3.00, 2 at 3.06 and 2 at 3.48 Å) [TaSeTe₅ trigonal prism]", "Ta2": "2 Se at 2.58 Å, 3 Te (2 at 2.79 and 1 at 2.86 Å) and 6 Ta (2 at 3.04, 2 at 3.06 and 2 at 3.48 Å)", "Te1": "4 Ta (1 at 2.77, 2 at 2.79 and 1 at 2.86 Å)", "Te2": "4 Ta (2 at 2.87 and 2 at 2.88 Å)", "Se": "3 Ta (2 at 2.58 and 1 at 2.59 Å)"}, "lowest_mixture_of_other_formulas": [{"formula": "Ta2Te3", "space_group": "C2/m", "share_of_atoms": 0.667, "formation_energy_eV_per_atom": -0.417, "structure_is_from": "the Materials Project"}, {"formula": "Ta3Se4", "space_group": "P6_3/m", "share_of_atoms": 0.175, "formation_energy_eV_per_atom": -0.842, "structure_is_by_analogy": true}, {"formula": "Ta7Se12", "space_group": "C2/m", "share_of_atoms": 0.158, "formation_energy_eV_per_atom": -0.915, "structure_is_by_analogy": true}], "energy_above_that_mixture_meV_per_atom": 2}, "structure": {"cell": {"a": 14.024, "b": 3.475, "c": 11.995, "beta": 121.65}, "sites": [["Ta", "4i", 0.0824, 0, 0.1449], ["Ta", "4i", 0.2702, 0, 0.6142], ["Te", "4i", 0.0652, 0, 0.3649], ["Te", "4i", 0.3906, 0, 0.0284], ["Se", "4i", 0.299, 0, 0.285]], "relaxed_in": "r²SCAN+rVV10", "before_relaxation": {"source": "a calculated one, made by putting other elements into a structure from the Materials Project or the Crystallography Open Database and relaxing it with the learned potential PET-OMat", "space_group": "C2/m", "cell": {"a": 15.172, "b": 3.45, "c": 12.325, "beta": 124.17}, "sites": [["Ta", "4i", 0.08, 0, 0.1425], ["Ta", "4i", 0.2733, 0, 0.611], ["Te", "4i", 0.0689, 0, 0.3665], ["Te", "4i", 0.3949, 0, 0.0268], ["Se", "4i", 0.2887, 0, 0.2861]]}}, "notes_on_the_results": {"notes": ["Through its 5 Te and 1 Se, Ta1 shares a face with 1 Ta, edges with 6 Ta, and a corner with 1 Ta (Ta–Te–Ta 117°). Through its 3 Te and 2 Se, Ta2 shares edges with 6 Ta, and a corner with 1 Ta (Ta–Te–Ta 117°).", "The strongest bonds, judged by their lengths, form layers, and the shortest contact between those is Te–Se at 3.76 Å.", "The crystal lies 12 meV per atom above another structure of this formula, one from OQMD in space group C2/m too but with its atoms arranged differently. That structure has a formation energy of −0.580 eV per atom and 25.0 Å³ per atom, and is listed with 10 atoms in its primitive cell. On its own mesh of k-points, that structure's gap is zero in r²SCAN+rVV10.", "No lower state came from starting with parallel spins. The first, coarse run had moments, which died in the relaxation."]}, "run_times": {"relaxation_and_ground_state": ["The learned potential PET-MAD, first guess at the structure, which DFT may not use (10 atoms): 10 s on 4 vCPUs (Intel Xeon).", "r²SCAN+rVV10 single point, 4 runs (10 atoms): from 20 s (48 k-points, spin-polarised) to 35 s (144 k-points, spin-polarised, light settings) on 4 vCPUs (Intel Xeon), summing to 99 s.", "r²SCAN+rVV10 relaxation, 3 runs (10 atoms): from 75 s to 2.8 min (both of those: 144 k-points, spin-polarised, 11 steps) on 4 vCPUs, summing to 5.5 min.", "r²SCAN+rVV10 single point with band energies (10 atoms, 225 k-points, bands at 236 k-points): 3 s on one H100 GPU.", "r²SCAN+rVV10 single point with density of states (10 atoms, 108 k-points, 864-point k-mesh for the density of states): 4 s on one H100 GPU.", "r²SCAN+rVV10+SOC single point with density of states (10 atoms, 108 k-points, 864-point k-mesh for the density of states): 51 s on 16 vCPUs (AMD EPYC).", "Together these used 43 vCPU-minutes and 7 s of an H100."]}}